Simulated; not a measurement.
{"formula": "FeAuBr4", "space_group": "P-42c", "property": "magnetic ground state among collinear orders", "method": {"name": "r²SCAN+U+rVV10 (U = 2.5 eV on Fe)", "program": "dft", "known_error": "On oxides and halides with a U in our tests, it told rightly whether a magnet has a net moment or is an antiferromagnet in 158 of 184, missed measured ordered moments by 0.3 μB on average, and gave an order to 10 of 11 that really have none. Its competing phases and elements may have used any of our builds. Put on one zero, their energies agreed within 0.13 meV per atom in nine of ten, but about one magnetic run in fifty ended in another state."}, "notes": ["The moments are spins alone, and a site's is that within a sphere whose radius is about 0.4 of its atom's shortest bond.", "The values with spin–orbit coupling rest on a further run, with no atom moved and the spins started along c. All the others leave it out.", "In our tests on five chlorides and bromides, the gap in r²SCAN with a U was up to 1.5 eV too narrow."], "caution": "Some of these results are doubtful; see the notes after them.", "structure": {"cell": {"a": 5.743, "c": 11.042}, "sites": [["Fe", "2b", 0.5, 0, 0.25], ["Au", "2e", 0, 0, 0], ["Br", "8n", 0.2612, 0.2742, 0.6326]], "relaxed_in": "r²SCAN+U+rVV10 (U = 2.5 eV on Fe)", "starting_structure": "a calculated one from the Alexandria database"}, "values": {"magnetic_order": "antiferromagnetic", "kind_of_order_is_decided_in_this_method": true, "net_moment_μB_per_formula_unit": 0.0, "site_moments_μB": {"Fe": [3.85, -3.85], "Br": [0.12, -0.12]}, "with_spin_orbit": {"sizes_of_spin_moments_μB": {"Fe": 3.84}}, "without_it_on_the_same_k_points": {"sizes_of_spin_moments_μB": {"Fe": 3.85}}, "list_of_orders": [{"order": "the ground state's order (spins opposed in none of the Fe–Fe pairs at 5.74 Å and all at 6.85 Å)", "energy_meV_per_magnetic_atom": -15.2}, {"order": "spins opposed in half of the Fe–Fe pairs at 5.74 Å and half at 6.85 Å", "energy_meV_per_magnetic_atom": -14.0}, {"order": "spins opposed in all of the Fe–Fe pairs at 5.74 Å and half at 6.85 Å", "energy_meV_per_magnetic_atom": -13.1}, {"order": "spins opposed in none of the Fe–Fe pairs at 5.74 Å and half at 6.85 Å", "energy_meV_per_magnetic_atom": -8.0}, {"order": "parallel spins", "energy_meV_per_magnetic_atom": 0}]}, "ground_state": {"method": "r²SCAN+U+rVV10", "program": "dft", "energy_above_hull_meV_per_atom": 130}, "notes_on_the_results": {"notes": ["By their coarse meshes of k-points, the list's energies can be several meV off.", "Spins are parallel out to 5.74 Å, and opposed in all of the Fe–Fe pairs at 6.85 Å and in none at 8.12 Å. The spins form alternating (001) layers, 5.5 Å apart.", "This is the lowest state found from seven collinear starts. The list's distances and energies, per Fe, are from rougher runs with fewer k-points, on the structure relaxed from parallel spins. With the full k-points, and relaxed only where that promised a gain, this state lies 15.3 meV per Fe below parallel spins. Relaxing this order promised next to no gain, so its structure is the one to which the parallel start relaxed. The list leaves out the state without moments, which lies at +3454."]}}